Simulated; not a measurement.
{"material": "amorphous SiO₂/largely crystalline HfO₂ with an oxide layer of Tl, at 10.9×10¹⁴ cations/cm²", "family": "thinner and thicker dipole layers between amorphous silica and largely crystalline hafnia", "design": {"dopant": "Tl", "codopant": null, "share": 50, "cations": 12}, "added_cations_1e14_per_cm2": {"Tl": 10.88}, "method": "Learned potentials made this structure. NEP89 quenched the two films, and PET-MAD relaxed them, and then, with every mass set to 25 u, melted the middle of the stack at 5000 K, held it at 3200 K for 4.5 ps, cooled it to 1400 K in 9 ps and then to 100 K, and relaxed it. r²SCAN at 500 eV (PAW, Γ point, dipole correction) then relaxed it for up to 12 steps, towards 0.12 eV/Å. Atoms tagged 0 stayed where the potentials put them, and those tagged 2 moved as one body. The undoped stacks' and crystalline oxides' values were calculated beforehand in the DFT code, with the same PAW files. A threshold shift is the vacuum step of a blank, which is the same stack with a layer of HfO₂, less this stack's. The blank's layer has as many cations as this one. What HSE06 adds to the blank is taken from a blank with eight. No cell was tested for whether bonds still join the silica to the hafnia.", "check_against_measurements": "At this dose the method failed its check. With La, Al and Y, mean shifts from the blank were 0.37 V off, where predicting no shift gives 0.29, though the three came out in the measured order. From the stack with no layer, which wasn't the check's zero, they were 0.20 V off. The measured values were interpolated or scaled from other doses, and the other elements and quantities are unchecked at this one. No measured shift was compared for Tl.", "limits": "There is no silicon channel, gate metal or fixed charge, and the layer was put at the interface by hand. The potentials have no explicit long-range electrostatics. PET-MAD's energies favour large dipoles more than r²SCAN's do, so it probably exaggerates differences between layers. The slab's free faces can set its gap. The melt's height is fixed by an assumed volume for each oxide, which the added thickness mostly repeats.", "note": "This is one small glass. Its step scatters from glass to glass by 0.6 to 1.2 V, depending on the layer, so only the mean of many is a prediction. A state's shares are as the DFT code divides it among the atoms, and another division would give other shares.", "zero_of_the_shifts": "The blank only adds HfO₂ to HfO₂, which should shift nothing, yet its vacuum step lies 0.41 ± 0.05 V from that of the stack with no layer, for an unknown cause. So the zero of these shifts is unsure by about that much, and those from the blank were mostly more negative than the measured ones.", "threshold_shift_of_all_cells_V": {"mean": -1.462, "standard_error": 0.076, "cells": 119, "mean_from_the_stack_with_no_layer": -1.042}, "r2SCAN": {"vacuum_step_hafnia_less_silica_eV": 0.663, "slab_gap_eV": 2.367, "highest_filled_state_shares": {"Si": 0.0, "O": 0.6, "Hf": 0.04, "Tl": 0.36}, "lowest_empty_state_shares": {"Si": 0.02, "O": 0.33, "Hf": 0.02, "Tl": 0.63}, "threshold_shift_V": -2.027, "largest_force_left_eV_per_angstrom": 0.073, "dopants": {"Tl": {"effective_coordination_number": 3.03, "oxygen_bond_angstrom": 2.552, "share_of_its_oxygens_on_Si": 0.31, "share_of_its_oxygens_on_Hf": 0.83}}, "Si_O_Si_bridges": 44, "oxygens_on_one_Si": 8, "O_O_bonds": 0}, "structure_from_the_learned_potentials": {"cell_angstrom": [10.5, 10.5, 31.0], "elements": "Si O O O O Si Si O O O Si O Si O O Si Si O Si Si O O O O O O O Si O O Si O O O O O O O Si O Si Si O O Si O Si O O O O Si O O O O Si O O O Si O O Si O O Si O O Si Si Si O O O O Hf O O Hf Hf O O O O O Hf O O O O O Hf O O O Hf O O O O O O Hf O O Hf Hf Hf O O O O O Hf O O Hf Hf Hf O O Hf O O Hf O O O O Hf Hf O O Hf O Hf O Hf Hf O Hf Hf O Tl O O Tl Tl O Tl Tl Tl Tl Tl Tl O Tl O Tl O Tl", "tags": "111110100100100011010101010011010011110010011010100100100001111001011011112111211211121112121122212211112122121221111112222221212122112222122222111111111111111111", "positions_angstrom": [[5.89, 8.872, 19.785], [6.512, 6.303, 10.808], [2.376, 8.459, 11.552], [8.435, 10.081, 12.837], [5.883, 10.483, 12.895], [1.683, 9.349, 6.196], [9.133, 7.006, 9.894], [3.358, 4.165, 8.791], [4.925, 0.256, 5.953], [8.789, 8.504, 10.535], [9.61, 0.079, 6.38], [5.833, 0.377, 8.42], [3.264, 1.966, 11.723], [0.012, 7.313, 9.072], [5.95, 8.423, 5.624], [5.747, 9.278, 8.69], [8.259, 2.014, 10.318], [6.961, 2.284, 13.702], [7.364, 8.308, 6.468], [6.168, 1.555, 12.543], [2.105, 6.207, 8.039], [0.174, 4.386, 12.593], [8.967, 1.576, 6.202], [4.468, 7.38, 17.299], [4.511, 8.769, 7.745], [5.649, 8.827, 10.25], [7.072, 8.589, 8.051], [4.584, 9.181, 6.15], [9.169, 0.695, 10.609], [2.418, 3.27, 12.148], [1.116, 0.447, 8.501], [4.658, 2.171, 12.482], [8.209, 4.13, 6.892], [3.106, 8.949, 5.473], [4.595, 7.955, 20.095], [2.386, 5.949, 12.52], [8.845, 3.392, 10.967], [6.943, 8.089, 12.612], [8.014, 2.541, 7.124], [8.266, 6.064, 8.792], [7.035, 9.474, 13.425], [0.682, 6.831, 7.667], [0.907, 7.991, 6.589], [0.22, 9.654, 12.077], [5.957, 7.644, 11.393], [1.533, 2.036, 8.486], [9.234, 9.8, 11.444], [8.243, 2.182, 8.696], [1.483, 4.947, 10.328], [2.145, 10.183, 7.508], [6.48, 2.259, 6.716], [1.675, 9.894, 11.435], [10.131, 0.107, 7.937], [10.202, 5.732, 7.011], [6.817, 1.743, 11.032], [7.892, 6.78, 6.299], [8.597, 5.654, 7.243], [3.987, 2.076, 7.526], [8.492, 9.428, 6.06], [9.386, 6.03, 11.137], [1.603, 4.637, 11.92], [3.589, 6.488, 10.213], [8.223, 4.832, 13.231], [5.31, 1.259, 7.157], [0.48, 10.253, 5.502], [3.542, 1.942, 10.133], [3.064, 2.584, 8.724], [1.394, 10.317, 9.929], [4.604, 7.45, 12.331], [2.675, 5.5, 9.359], [3.196, 7.094, 11.69], [9.168, 4.656, 11.976], [7.288, 0.284, 21.918], [0.514, 2.016, 20.502], [1.924, 9.326, 23.714], [7.019, 5.262, 21.719], [9.147, 1.432, 21.232], [3.676, 10.287, 21.959], [8.922, 9.326, 23.712], [5.501, 5.453, 17.483], [10.346, 5.857, 20.161], [3.674, 8.999, 25.526], [2.164, 8.735, 17.33], [6.869, 8.284, 20.998], [1.962, 10.485, 19.569], [1.92, 1.353, 23.512], [0.927, 1.74, 18.417], [6.748, 8.653, 18.411], [1.443, 6.431, 15.787], [5.423, 4.074, 23.712], [4.814, 10.056, 16.704], [8.924, 4.077, 23.716], [2.484, 6.678, 17.377], [9.844, 7.698, 20.617], [3.673, 1.307, 25.466], [0.172, 6.559, 25.477], [3.675, 10.438, 23.996], [0.696, 3.544, 17.761], [7.173, 6.558, 25.472], [1.924, 4.077, 23.711], [0.218, 5.086, 21.855], [5.95, 2.775, 20.639], [5.281, 10.399, 19.684], [5.234, 1.17, 21.378], [0.176, 3.748, 25.525], [10.068, 0.8, 17.469], [5.423, 7.853, 25.102], [0.172, 10.44, 23.997], [5.437, 6.474, 21.362], [7.172, 3.748, 25.528], [2.681, 1.259, 17.418], [0.172, 9.001, 25.525], [8.921, 1.354, 23.515], [6.64, 6.51, 16.161], [3.351, 10.066, 18.121], [3.646, 4.924, 17.107], [8.753, 5.283, 19.183], [7.145, 4.174, 19.896], [1.982, 0.8, 21.383], [8.922, 7.854, 25.103], [8.924, 6.605, 23.518], [3.674, 6.557, 25.474], [5.422, 2.602, 25.102], [5.421, 1.353, 23.516], [0.173, 1.307, 25.469], [8.738, 8.998, 21.455], [7.171, 8.999, 25.527], [8.481, 2.635, 19.895], [5.421, 6.601, 23.518], [1.334, 6.338, 18.933], [8.923, 2.602, 25.101], [1.922, 7.855, 25.106], [3.432, 2.093, 21.076], [0.027, 10.36, 21.948], [0.174, 5.192, 24.003], [5.424, 9.324, 23.71], [3.674, 5.191, 24.001], [7.174, 1.306, 25.473], [6.018, 8.451, 16.594], [7.174, 5.189, 24.0], [1.922, 6.605, 23.521], [1.923, 2.602, 25.098], [7.174, 10.44, 23.999], [3.673, 3.748, 25.526], [8.86, 6.777, 14.669], [5.648, 5.626, 19.478], [2.511, 0.584, 12.157], [2.891, 4.162, 20.074], [9.173, 4.511, 16.97], [7.065, 9.236, 14.998], [6.141, 4.508, 9.483], [1.356, 8.67, 14.907], [7.634, 1.163, 17.942], [2.192, 7.814, 21.367], [9.204, 2.026, 14.506], [4.797, 1.918, 15.958], [8.887, 10.331, 20.012], [1.894, 3.876, 15.607], [3.829, 5.517, 21.862], [9.911, 8.902, 17.938], [6.667, 3.871, 17.851], [5.905, 4.731, 13.735]]}, "structure_after_r2SCAN": {"cell_angstrom": [10.5, 10.5, 31.0], "elements": "Si O O O O Si Si O O O Si O Si O O Si Si O Si Si O O O O O O O Si O O Si O O O O O O O Si O Si Si O O Si O Si O O O O Si O O O O Si O O O Si O O Si O O Si O O Si Si Si O O O O Hf O O Hf Hf O O O O O Hf O O O O O Hf O O O Hf O O O O O O Hf O O Hf Hf Hf O O O O O Hf O O Hf Hf Hf O O Hf O O Hf O O O O Hf Hf O O Hf O Hf O Hf Hf O Hf Hf O Tl O O Tl Tl O Tl Tl Tl Tl Tl Tl O Tl O Tl O Tl", "tags": "111110100100100011010101010011010011110010011010100100100001111001011011112111211211121112121122212211112122121221111112222221212122112222122222111111111111111111", "positions_angstrom": [[6.036, 9.006, 19.831], [6.696, 6.479, 10.726], [2.468, 8.464, 11.504], [8.491, 10.154, 12.805], [5.944, 10.541, 12.959], [1.683, 9.349, 6.196], [9.113, 7.026, 9.908], [3.358, 4.165, 8.791], [4.925, 0.256, 5.953], [8.822, 8.55, 10.527], [9.61, 0.079, 6.38], [5.833, 0.377, 8.42], [3.307, 1.968, 11.71], [0.012, 7.313, 9.072], [5.95, 8.423, 5.624], [5.747, 9.278, 8.69], [8.312, 2.026, 10.325], [7.015, 2.376, 13.678], [7.364, 8.308, 6.468], [6.22, 1.598, 12.556], [2.105, 6.207, 8.039], [0.204, 4.39, 12.587], [8.967, 1.576, 6.202], [4.631, 7.488, 17.303], [4.511, 8.769, 7.745], [5.647, 8.894, 10.262], [7.072, 8.589, 8.051], [4.584, 9.181, 6.15], [9.272, 0.739, 10.598], [2.444, 3.266, 12.109], [1.116, 0.447, 8.501], [4.71, 2.206, 12.435], [8.209, 4.13, 6.892], [3.106, 8.949, 5.473], [4.727, 8.094, 20.093], [2.436, 5.949, 12.504], [8.864, 3.434, 10.943], [6.975, 8.167, 12.644], [8.014, 2.541, 7.124], [8.266, 6.064, 8.792], [7.124, 9.546, 13.458], [0.682, 6.831, 7.667], [0.907, 7.991, 6.589], [0.282, 9.629, 12.068], [6.031, 7.727, 11.404], [1.533, 2.036, 8.486], [9.302, 9.835, 11.438], [8.243, 2.182, 8.696], [1.488, 4.963, 10.33], [2.145, 10.183, 7.508], [6.48, 2.259, 6.716], [1.731, 9.884, 11.425], [10.131, 0.107, 7.937], [10.202, 5.732, 7.011], [6.883, 1.724, 11.04], [7.892, 6.78, 6.299], [8.597, 5.654, 7.243], [3.987, 2.076, 7.526], [8.492, 9.428, 6.06], [9.444, 6.05, 11.129], [1.634, 4.642, 11.922], [3.633, 6.462, 10.196], [8.249, 4.883, 13.214], [5.31, 1.259, 7.157], [0.48, 10.253, 5.502], [3.558, 1.928, 10.114], [3.064, 2.584, 8.724], [1.427, 10.308, 9.917], [4.681, 7.402, 12.301], [2.675, 5.5, 9.359], [3.257, 7.085, 11.675], [9.203, 4.686, 11.976], [7.411, 0.45, 21.942], [0.635, 2.134, 20.502], [2.041, 9.477, 23.749], [7.126, 5.372, 21.736], [9.274, 1.552, 21.281], [3.805, 10.42, 21.977], [9.039, 9.477, 23.747], [5.667, 5.557, 17.493], [10.489, 5.979, 20.197], [3.791, 9.15, 25.561], [2.348, 8.822, 17.446], [6.994, 8.433, 21.057], [2.154, 10.666, 19.613], [2.036, 1.504, 23.547], [1.127, 1.862, 18.453], [6.906, 8.785, 18.46], [1.559, 6.548, 15.877], [5.54, 4.225, 23.747], [4.977, 10.156, 16.754], [9.041, 4.229, 23.751], [2.646, 6.765, 17.441], [9.936, 7.816, 20.621], [3.789, 1.458, 25.502], [0.289, 6.71, 25.512], [3.791, 10.59, 24.031], [0.912, 3.653, 17.737], [7.29, 6.709, 25.507], [2.041, 4.228, 23.746], [0.331, 5.221, 21.881], [5.987, 2.896, 20.544], [5.406, 10.528, 19.713], [5.354, 1.311, 21.428], [0.292, 3.899, 25.56], [10.254, 0.939, 17.514], [5.54, 8.004, 25.137], [0.289, 10.592, 24.032], [5.564, 6.612, 21.389], [7.288, 3.899, 25.562], [2.88, 1.359, 17.452], [0.289, 9.152, 25.56], [9.038, 1.505, 23.55], [6.83, 6.616, 16.206], [3.544, 10.176, 18.211], [3.82, 5.044, 17.037], [8.934, 5.319, 19.2], [7.259, 4.29, 19.931], [2.109, 0.971, 21.447], [9.039, 8.005, 25.138], [9.041, 6.756, 23.553], [3.791, 6.708, 25.509], [5.539, 2.753, 25.137], [5.537, 1.504, 23.551], [0.289, 1.458, 25.504], [8.879, 9.124, 21.511], [7.288, 9.15, 25.562], [8.563, 2.732, 19.955], [5.538, 6.752, 23.554], [1.547, 6.382, 19.023], [9.04, 2.753, 25.136], [2.039, 8.006, 25.141], [3.552, 2.276, 21.274], [0.144, 10.495, 21.982], [0.29, 5.344, 24.038], [5.541, 9.475, 23.745], [3.791, 5.342, 24.036], [7.29, 1.457, 25.508], [6.177, 8.561, 16.648], [7.29, 5.34, 24.035], [2.038, 6.756, 23.556], [2.04, 2.753, 25.133], [7.291, 10.591, 24.034], [3.79, 3.899, 25.561], [8.99, 6.812, 14.729], [5.82, 5.787, 19.48], [2.565, 0.581, 12.142], [3.259, 4.24, 20.001], [9.356, 4.574, 17.014], [7.22, 9.32, 15.026], [6.158, 4.56, 9.647], [1.521, 8.807, 15.069], [7.792, 1.288, 18.005], [2.314, 7.939, 21.403], [9.268, 2.154, 14.554], [4.927, 2.044, 16.085], [9.012, 10.444, 20.045], [2.047, 4.01, 15.597], [3.946, 5.676, 21.86], [10.045, 9.062, 18.04], [6.805, 3.971, 17.862], [5.972, 4.759, 13.87]]}, "run_times": ["melt and quench of 2 cells with the learned potential PET-MAD, 64 runs (162 atoms): 2,665 to 5,609 s each on 4 vCPUs (AMD EPYC, Intel Xeon).", "r²SCAN relaxation, 119 runs (162 atoms): 107 to 829 s each on 16 vCPUs (AMD EPYC, Intel Xeon).", "HSE06 single point, 4 runs (162 atoms): 426 to 900 s each on 16 vCPUs (AMD EPYC, Intel Xeon)."]}